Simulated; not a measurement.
{"formula": "C32H30Cu2N6O6", "space_group": "P-1", "property": "relaxed structure and formation energy", "method": {"name": "r²SCAN+rVV10", "program": "dft", "known_error": "On molecular and organic crystals with hydrogen in our tests, none with a Hubbard U, it put 14 formation energies 0.1 eV per atom below their measured enthalpies, and made volumes 5% too small, on average. Its competing phases and elements may have used any of our builds. Put on one zero, their energies agreed within 0.13 meV per atom in nine of ten, but about one magnetic run in fifty ended in another state."}, "notes": ["The hull is built from a list of measured and predicted phases of these elements, in the same method. Most of those were relaxed by a learned potential and then loosely by DFT, which in a few left the potential's cell as it was.", "In our tests the cohesive energies of 22 transition metals missed by 0.4 eV per atom on average, and a compound carries its elements' errors in proportion.", "The formation energy leaves out zero-point energy, which matters with so much hydrogen.", "An organic compound can lie far above the hull and still keep, since its bonds change only over high barriers.", "The groups are judged by their atoms' distances, and leave out bonds to metals.", "A label such as N1 counts that element's sites, in the structure's order.", "The formation energy is relative to N₂ molecules, H₂ molecules, fcc Cu, graphite and O₂ molecules.", "Our list of phases has no other structure of this formula, so none was compared.", "r²SCAN binds monovalent Cu in oxides too weakly against divalent Cu and the metal, by about 0.1 eV for each Cu atom in our test against measurement. So it makes Cu₂O unstable against CuO and Cu, though the real one is stable.", "Without a U, the gap in r²SCAN+rVV10 of a compound with moments on an open d shell can be several times too narrow.", "r²SCAN+rVV10 can choose the wrong magnetic order, or give one to a crystal that really has none."], "values": {"formation_energy_eV_per_atom": -0.177, "energy_above_hull_meV_per_atom": 196, "cohesive_energy_eV_per_atom": 5.06, "band_gap_eV": 1.83, "gap_is_direct": false, "least_direct_gap_eV": 1.84, "density_g_per_cm3": 1.66, "volume_Å3_per_atom": 9.48, "magnetic_order": "antiferromagnetic", "kind_of_order_is_decided_in_this_method": true, "net_moment_μB_per_formula_unit": 0.0, "covalent_groups_of_non_metals_per_formula_unit": {"C16H14N3O3": 1, "C16H16N3O3": 1}, "dimensions_of_bonding": 1, "is_polar": false, "nearest_neighbours_Å": {"H–C": 1.08, "H–O": 1.2, "C–O": 1.29, "N–C": 1.3, "C–C": 1.38, "Cu–O": 1.87}, "neighbours": {"N1, N2 and N3": "2 C at 1.30 to 1.47 Å (119 to 124° apart) and 1 Cu at 1.90 to 1.99 Å", "H1 and H2": "2 O at 1.20 Å (180° apart)", "H3, H4, H5, H6, H7, H8, H9, H10, H11, H12, H13, H14, H15 and H16": "1 C at 1.08 to 1.10 Å", "Cu": "1 O at 1.87 Å and 3 N (1 at 1.90, 1 at 1.92 and 1 at 1.99 Å) [CuON₃ square, angles 82 to 97°]", "C1": "1 N at 1.35 Å and 2 C at 1.39 and 1.50 Å", "C2": "2 H at 1.09 and 1.10 Å (107° apart), 1 N at 1.44 Å and 1 C at 1.50 Å (N–C–C 108°)", "C3, C4, C6, C8, C9, C11 and C12": "1 H at 1.08 to 1.09 Å and 2 C at 1.38 to 1.41 Å (C–C–C 119 to 123°)", "C5 and C16": "1 O at 1.29 to 1.30 Å, 1 N at 1.30 to 1.31 Å (O–C–N 119 to 123°) and 1 C at 1.48 to 1.52 Å", "C7": "1 H at 1.08 Å, 1 N at 1.34 Å and 1 C at 1.38 Å (N–C–C 122°)", "C10": "1 H at 1.10 Å, 1 N at 1.47 Å and 2 C at 1.52 and 1.53 Å", "C13": "3 H at 1.09 Å and 1 C at 1.53 Å", "C14": "3 C (1 at 1.40, 1 at 1.43 and 1 at 1.48 Å)", "C15": "1 O at 1.31 Å and 2 C at 1.41 and 1.43 Å", "O1 and O3": "1 H at 1.20 Å and 1 C at 1.29 to 1.30 Å", "O2": "1 C at 1.31 Å and 1 Cu at 1.87 Å (C–O–Cu 124°)"}, "shortest_distances_of_other_pairs_Å": {"Cu–Cu": 3.38}, "lowest_mixture_of_other_formulas": [{"formula": "NH3·H2O", "space_group": "Pbca", "share_of_atoms": 0.553, "formation_energy_eV_per_atom": -0.675}, {"formula": "C", "share_of_atoms": 0.421}, {"formula": "Cu", "share_of_atoms": 0.026}], "energy_above_that_mixture_meV_per_atom": 196}, "structure": {"cell": {"a": 7.024, "b": 10.756, "c": 11.129, "alpha": 115.36, "beta": 102.85, "gamma": 96.34}, "sites": [["N", "2i", 0.1003, 0.2666, 0.9266], ["N", "2i", 0.1203, 0.4676, 0.8613], ["N", "2i", 0.3737, 0.3925, 0.1626], ["H", "1a", 0, 0, 0], ["H", "1h", 0.5, 0.5, 0.5], ["H", "2i", 0.0276, 0.866, 0.2881], ["H", "2i", 0.084, 0.6733, 0.7049], ["H", "2i", 0.1273, 0.0906, 0.3597], ["H", "2i", 0.1748, 0.5453, 0.48], ["H", "2i", 0.2006, 0.7957, 0.2], ["H", "2i", 0.1906, 0.9709, 0.5105], ["H", "2i", 0.2118, 0.2463, 0.2046], ["H", "2i", 0.2413, 0.7514, 0.437], ["H", "2i", 0.2666, 0.671, 0.9253], ["H", "2i", 0.2769, 0.3423, 0.4594], ["H", "2i", 0.3527, 0.0459, 0.0842], ["H", "2i", 0.398, 0.1099, 0.7564], ["H", "2i", 0.4517, 0.8047, 0.7927], ["H", "2i", 0.491, 0.1456, 0.0263], ["Cu", "2i", 0.2796, 0.4475, 0.0213], ["C", "2i", 0.0185, 0.65, 0.2363], ["C", "2i", 0.0466, 0.7717, 0.2038], ["C", "2i", 0.0518, 0.5804, 0.719], ["C", "2i", 0.0905, 0.541, 0.3835], ["C", "2i", 0.1112, 0.1871, 0.9872], ["C", "2i", 0.1276, 0.6568, 0.3603], ["C", "2i", 0.1534, 0.5808, 0.8408], ["C", "2i", 0.2189, 0.1489, 0.4679], ["C", "2i", 0.2555, 0.0826, 0.5518], ["C", "2i", 0.2786, 0.2472, 0.1246], ["C", "2i", 0.3042, 0.2914, 0.5247], ["C", "2i", 0.3711, 0.1594, 0.6893], ["C", "2i", 0.4279, 0.1521, 0.1094], ["C", "2i", 0.4274, 0.373, 0.6631], ["C", "2i", 0.4578, 0.3058, 0.7502], ["C", "2i", 0.4801, 0.4783, 0.2925], ["O", "2i", 0.0068, 0.9357, 0.0656], ["O", "2i", 0.4405, 0.6318, 0.1171], ["O", "2i", 0.4948, 0.5692, 0.6168]], "relaxed_in": "r²SCAN+rVV10", "before_relaxation": {"source": "a measured one from the Crystallography Open Database", "space_group": "P-1", "cell": {"a": 7.263, "b": 10.859, "c": 11.348, "alpha": 114.94, "beta": 104.02, "gamma": 96.53}, "sites": [["N", "2i", 0.1029, 0.2667, 0.9293], ["N", "2i", 0.1215, 0.4643, 0.8613], ["N", "2i", 0.3744, 0.3917, 0.1621], ["H", "1a", 0, 0, 0], ["H", "1h", 0.5, 0.5, 0.5], ["H", "2i", 0.0368, 0.8557, 0.2716], ["H", "2i", 0.074, 0.651, 0.7041], ["H", "2i", 0.1549, 0.1001, 0.382], ["H", "2i", 0.164, 0.5505, 0.4626], ["H", "2i", 0.1759, 0.7869, 0.1901], ["H", "2i", 0.2072, 0.9931, 0.5225], ["H", "2i", 0.2246, 0.2484, 0.196], ["H", "2i", 0.2248, 0.7396, 0.4207], ["H", "2i", 0.247, 0.656, 0.905], ["H", "2i", 0.2918, 0.3338, 0.4717], ["H", "2i", 0.3547, 0.0604, 0.0866], ["H", "2i", 0.3876, 0.1213, 0.7492], ["H", "2i", 0.4731, 0.8097, 0.8049], ["H", "2i", 0.4742, 0.1491, 0.0387], ["Cu", "2i", 0.2855, 0.4446, 0.0196], ["C", "2i", 0.018, 0.6513, 0.2333], ["C", "2i", 0.0471, 0.7706, 0.1991], ["C", "2i", 0.0491, 0.5734, 0.7184], ["C", "2i", 0.093, 0.5463, 0.3804], ["C", "2i", 0.1126, 0.1892, 0.9891], ["C", "2i", 0.1283, 0.6591, 0.3559], ["C", "2i", 0.1525, 0.5754, 0.838], ["C", "2i", 0.2304, 0.1519, 0.4741], ["C", "2i", 0.2608, 0.0884, 0.5585], ["C", "2i", 0.2794, 0.2468, 0.1246], ["C", "2i", 0.3134, 0.2917, 0.5285], ["C", "2i", 0.3694, 0.1656, 0.6943], ["C", "2i", 0.422, 0.153, 0.1099], ["C", "2i", 0.4301, 0.3746, 0.6665], ["C", "2i", 0.4549, 0.3104, 0.7538], ["C", "2i", 0.4781, 0.4768, 0.2904], ["O", "2i", 0.0062, 0.9308, 0.0613], ["O", "2i", 0.4501, 0.6255, 0.1132], ["O", "2i", 0.4974, 0.5684, 0.6193]]}}, "measured": ["Measured at 298 K: a = 7.263 Å, b = 10.859 Å, c = 11.348 Å, α = 114.94°, β = 104.02° and γ = 96.53° (Panda et al., New Journal of Chemistry, 2024; COD 7063491). The relaxed volume is 5.6% smaller. In the measured cell, the relaxed fractional coordinates put every atom but H within 0.11 Å of its measured place, and every H within 0.26 Å. A measured place of H is often rough, above all where it was found with X-rays, which hardly see H and put it too near the atom that it is bonded to."], "notes_on_the_results": {"notes": ["DFT reaches this structure both by itself and after a learned potential has taken the relaxation's first steps. No distortion of lower symmetry was looked for, except any that an order of spins or orbitals brings, so the crystal may be unstable against one.", "Its volume ends 6% smaller than in the measured structure from which it began. The calculation leaves out thermal and zero-point expansion.", "The strongest bonds, judged by their lengths, form chains, and the shortest contact between those is H–H at 2.24 Å. Between atoms other than H it is Cu–O at 2.75 Å.", "The band gap is indirect, from the zone-boundary point k = (0, 0.5, 0) to the zone-boundary point k = (0, 0.5, −0.5). The least direct gap lies at the zone-boundary point k = (0, 0.5, 0). Here k is in the reciprocal axes of the conventional cell."]}, "run_times": {"relaxation_and_ground_state": ["The learned potential PET-MAD, first guess at the structure, which DFT may not use (76 atoms): 66 s on 4 vCPUs (AMD EPYC).", "r²SCAN+rVV10 single point, 23 runs: from 9 s (76 atoms, 12 k-points, light settings) to 30 s (152 atoms, 6 k-points, spin-polarised, light settings) on 16 vCPUs, summing to 7.6 min.", "r²SCAN+rVV10 relaxation, 5 runs (76 atoms, spin-polarised): from 30 s (16 k-points, 2 steps) to 3.5 min (60 k-points, 2 steps) on 16 vCPUs, summing to 7.1 min.", "r²SCAN+rVV10 single point with band energies, 2 runs (76 atoms, 60 k-points, spin-polarised): 3.3 min (bands at 38 k-points) and 3.6 min (bands at 78 k-points) on 16 vCPUs (AMD EPYC).", "Together these used 5.8 vCPU-hours."]}}